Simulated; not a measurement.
{"formula": "Zr4C3P", "space_group": "R-3m", "property": "relaxed structure and formation energy", "method": {"name": "r²SCAN", "program": "dft", "known_error": "On alloys and other crystals with few anions or none in our tests, it missed measured formation enthalpies by 0.05 eV per atom and volumes by 1.5% on average. Its competing phases and elements may have used any of our builds. Put on one zero, their energies agreed within 0.13 meV per atom in nine of ten, but about one magnetic run in fifty ended in another state."}, "notes": ["A learned potential took the relaxation's first steps, and DFT finished it. No distortion of lower symmetry was looked for, except any that an order of spins or orbitals brings, so the crystal may be unstable against one.", "The hull is built from a list of measured and predicted phases of these elements, in the same method. Most of those were relaxed by a learned potential and then loosely by DFT, which in a few left the potential's cell as it was.", "In our tests the cohesive energies of 22 transition metals missed by 0.4 eV per atom on average, and a compound carries its elements' errors in proportion.", "The states at the Fermi level are averaged over about 0.1 eV.", "A label such as Zr1 counts that element's sites, in the structure's order.", "The formation energy is relative to ω-Zr (lower in r²SCAN than its usual form), graphite and black P (measured enthalpies usually start from red P or else from white P, which lies higher)."], "structure": {"cell": {"a": 3.407, "c": 34.302}, "sites": [["Zr", "6c", 0, 0, 0.115], ["Zr", "6c", 0, 0, 0.3715], ["C", "3a", 0, 0, 0], ["C", "6c", 0, 0, 0.2535], ["P", "3b", 0, 0, 0.5]], "relaxed_in": "r²SCAN", "before_relaxation": {"source": "a calculated one, made by putting other elements into a structure from the Materials Project or the Crystallography Open Database and relaxing it with the learned potential PET-OMat", "space_group": "R-3m", "cell": {"a": 3.401, "c": 34.405}, "sites": [["Zr", "6c", 0, 0, 0.1148], ["Zr", "6c", 0, 0, 0.3714], ["C", "3a", 0, 0, 0], ["C", "6c", 0, 0, 0.2537], ["P", "3b", 0, 0, 0.5]]}}, "values": {"formation_energy_eV_per_atom": -1.125, "energy_above_hull_meV_per_atom": 16, "cohesive_energy_eV_per_atom": 7.25, "band_gap_eV": 0.0, "states_at_fermi_level_per_eV_per_atom": 0.15, "unenhanced_sommerfeld_coefficient_mJ_per_K2_per_mol_of_atoms": 0.35, "density_g_per_cm3": 6.24, "volume_Å3_per_atom": 14.37, "magnetic_order": "none", "dimensions_of_bonding": 3, "is_polar": false, "nearest_neighbours_Å": {"Zr–C": 2.31, "Zr–P": 2.65}, "neighbours": {"Zr1": "3 C at 2.31 Å, 3 P at 2.65 Å and 9 Zr (3 at 3.29 and 6 at 3.41 Å) [ZrC₃P₃ octahedron, angles 80 to 95°]", "Zr2": "6 C (3 at 2.36 and 3 at 2.43 Å) and 12 Zr (3 at 3.28, 3 at 3.29 and 6 at 3.41 Å) [ZrC₆ octahedron]", "C1": "6 Zr at 2.36 Å", "C2": "6 Zr (3 at 2.31 and 3 at 2.43 Å)", "P": "6 Zr at 2.65 Å"}, "lowest_mixture_of_other_formulas": [{"formula": "ZrC", "space_group": "Fm-3m", "share_of_atoms": 0.75, "formation_energy_eV_per_atom": -1.003, "structure_is_from": "the Materials Project"}, {"formula": "ZrP", "space_group": "P6_3/mmc", "share_of_atoms": 0.25, "formation_energy_eV_per_atom": -1.557, "structure_is_from": "the Materials Project"}], "energy_above_that_mixture_meV_per_atom": 16}, "notes_on_the_results": {"notes": ["Through its 3 C and 3 P, Zr1 shares edges with 12 Zr, and corners with 6 Zr (Zr–C/P–Zr 176 to 180°). Through its 6 C, Zr2 shares edges with 12 Zr, and corners with 6 Zr (Zr–C–Zr 176 to 180°).", "Another structure of this formula, one from OQMD in space group P6_3/mmc, lies 10 meV per atom below the crystal. That structure has a formation energy of −1.135 eV per atom and 14.4 Å³ per atom, and is listed with 16 atoms in its primitive cell. On its own mesh of k-points, that structure's gap is zero in r²SCAN.", "No lower state came from starting with parallel spins."]}, "run_times": {"relaxation_and_ground_state": ["The learned potential PET-MAD, first guess at the structure, which DFT may not use (8 atoms): 16 s on 4 vCPUs (AMD EPYC).", "r²SCAN single point, 3 runs (8 atoms): from 3 s (100 k-points, spin-polarised) to 9 s (289 k-points, spin-polarised, light settings) on 4 vCPUs, summing to 19 s.", "r²SCAN single point, 2 runs (8 atoms): 4 s (1,024 k-points) and 6 s (289 k-points, spin-polarised, light settings) on 16 vCPUs.", "r²SCAN relaxation (8 atoms, 432 k-points, 5 steps): 17 s on 4 vCPUs (Intel Xeon Platinum 8259CL).", "r²SCAN relaxation (8 atoms, 1,024 k-points, 4 steps): 6 s on 16 vCPUs (AMD EPYC).", "r²SCAN single point with band energies (8 atoms, 432 k-points, bands at 208 k-points): 15 s on 4 vCPUs (Intel Xeon 6975P-C).", "Together these used 8.7 vCPU-minutes."]}}